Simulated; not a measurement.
{"formula": "La4AgTe2Se", "space_group": "P2/m", "property": "plasma frequency and Fermi velocity", "method": {"name": "r²SCAN+rVV10", "program": "The DFT code and BoltzTraP2 26.3.1", "known_error": "In our tests on 28 metals, its plasma frequencies missed the measured ones by 13% in the median and were mostly too high, most of all in the magnets Fe and FeSn, at 1.7 and 2.6 times the measured."}, "notes": ["BoltzTraP2 interpolated the bands from 612 irreducible k-points. The sums over the Fermi surface are at 300 K, without spin–orbit coupling. The plasma frequency is Drude's, unscreened. All electrons are taken to have one mean free path λ, which isn't calculated. Correlations that make electrons heavier are left out.", "These are the figures of the magnetic order that is given, and can change much with that order."], "caution": "The crystal's structure or ground state is in some doubt; see the notes after the results.", "values": {"plasma_frequency_eV": 2.35, "rms_fermi_velocity_1e5_m_per_s": 2.99, "resistivity_times_mean_free_path_1e-16_ohm_m2": 29.4, "lowest_plasma_frequency_eV": 2.0, "highest_plasma_frequency_eV": 2.85, "resistivity_times_mean_free_path_along_best_axis_1e-16_ohm_m2": 21.0, "resistivity_times_mean_free_path_along_worst_axis_1e-16_ohm_m2": 39.0, "spin_polarisation_of_current_percent": -10}, "structure": {"cell": {"a": 7.777, "b": 4.404, "c": 7.823, "beta": 109.14}, "sites": [["Ag", "1a", 0, 0, 0], ["La", "2m", 0.2614, 0, 0.7658], ["La", "2n", 0.2459, 0.5, 0.235], ["Te", "1f", 0, 0.5, 0.5], ["Te", "1g", 0.5, 0, 0.5], ["Se", "1e", 0.5, 0.5, 0]], "relaxed_in": "r²SCAN+rVV10", "starting_structure": "a calculated one from the Alexandria database"}, "ground_state": {"method": "r²SCAN+rVV10", "program": "dft", "energy_above_hull_meV_per_atom": 43, "magnetic_order": "ferromagnetic", "kind_of_order_is_decided_in_this_method": false}, "notes_on_the_results": {"notes": ["The plasma frequency is 2.85 eV at 12° from [101], 2.12 along b and 2.00 at 12° from [10−1], with a root mean square of 2.35.", "The resistivity times λ is 21.0 × 10⁻¹⁶ Ω m² at 13° from [101], 34.9 along b and 39.0 at 13° from [10−1], with a harmonic mean of 29.4.", "The mean plasma frequency is 1.58 eV for the majority spin and 1.74 eV for the minority spin, which add in squares. In these sums the two spins have 0.33 and 0.42 states per eV and atom, with root-mean-square velocities of 3.01 and 2.96 × 10⁵ m/s. With one relaxation time, the current's spin polarisation is 10%, in favour of the minority spin.", "The remaining notes are on the crystal's structure and ground state.", "DFT often gives a metal weak moments that the real one lacks, so this one's may not be real."]}, "run_times": {"this_property": ["r²SCAN+rVV10 single point with band energies, 5 runs (8 atoms, 336 k-points, spin-polarised): from 32 s (bands at 241 k-points) to 78 s (bands at 91 k-points) on 16 vCPUs, summing to 3.9 min.", "BoltzTraP2, band interpolation and Boltzmann transport, 3 runs (8 atoms): from 4 s (10 bands, 91 irreducible k-points) to 5 s (11 bands, 612 irreducible k-points) on 4 vCPUs (AMD EPYC), summing to 13 s.", "Together these used 63 vCPU-minutes."]}}